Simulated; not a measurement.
{"formula": "Na3NiSiO4(CO3)", "space_group": "P2_1/m", "property": "magnetic ground state among collinear orders", "method": {"name": "r²SCAN+U (U = 2.4 eV on Ni)", "program": "dft", "known_error": "On oxides and halides with a U in our tests, it told rightly whether a magnet has a net moment or is an antiferromagnet in 158 of 184, missed measured ordered moments by 0.3 μB on average, and gave an order to 10 of 11 that really have none. Its competing phases and elements may have used any of our builds. Put on one zero, their energies agreed within 0.13 meV per atom in nine of ten, but about one magnetic run in fifty ended in another state."}, "notes": ["The moments are spins alone, and a site's is that within a sphere whose radius is about 0.4 of its atom's shortest bond.", "A label such as O1 counts that element's sites, in the structure's order.", "In our tests on oxides, the gap in r²SCAN with a U missed measured ones by 0.5 eV on average, and was about as often too wide as too narrow."], "caution": "Some of these results are doubtful; see the notes after them.", "structure": {"cell": {"a": 5.106, "b": 6.315, "c": 9.022, "beta": 90.93}, "sites": [["Na", "2e", 0.2252, 0.25, 0.0936], ["Na", "4f", 0.2511, 0.5078, 0.7331], ["Ni", "2e", 0.7799, 0.25, 0.6526], ["Si", "2e", 0.3052, 0.25, 0.4308], ["C", "2e", 0.7145, 0.25, 0.9409], ["O", "2e", 0.1472, 0.25, 0.5815], ["O", "2e", 0.4856, 0.25, 0.8839], ["O", "2e", 0.6243, 0.25, 0.4646], ["O", "2e", 0.7573, 0.25, 0.0809], ["O", "2e", 0.9173, 0.25, 0.8545], ["O", "4f", 0.2454, 0.0496, 0.3184]], "relaxed_in": "r²SCAN+U (U = 2.4 eV on Ni)", "starting_structure": "a calculated one from the Materials Project"}, "values": {"magnetic_order": "ferromagnetic", "kind_of_order_is_decided_in_this_method": false, "net_moment_μB_per_formula_unit": 1.0, "magnetisation_T": 0.08, "site_moments_μB": {"Ni": 1.05, "O1": 0.07, "O3": -0.06, "O6": -0.05}, "list_of_orders": [{"order": "parallel spins", "energy_meV_per_magnetic_atom": 0}, {"order": "spins opposed in none of the Ni–Ni pairs at 4.78 Å, none at 5.05 Å and all at 7.34 Å", "energy_meV_per_magnetic_atom": 0.0}, {"order": "spins opposed in all of the Ni–Ni pairs at 4.78 Å, none at 5.05 Å and all at 7.34 Å", "energy_meV_per_magnetic_atom": 0.2}, {"order": "spins opposed in all of the Ni–Ni pairs at 4.78 Å, none at 5.05 Å and none at 7.34 Å", "energy_meV_per_magnetic_atom": 0.3}]}, "ground_state": {"method": "r²SCAN+U", "program": "dft", "energy_above_hull_meV_per_atom": 40}, "notes_on_the_results": {"notes": ["By their coarse meshes of k-points, the list's energies can be several meV off.", "The magnetic order is undecided, since the lowest states are too close to rank with confidence. One of them has opposed spins and no net moment, and the values are for another.", "This is the lowest state found from 17 collinear starts. The list's distances and energies, per Ni, are from rougher runs with fewer k-points, on the structure relaxed from parallel spins. With the full k-points, and relaxed only where that promised a gain, the best other state lies within 0.1 meV per Ni of it. In the rougher runs, an opposed order at +3.8 meV per Ni has a gap in r²SCAN+U that is 0.28 eV wider than parallel spins'. The list leaves out further states, from +2.1 up.", "The electrons with a U may settle in several states, and this is the lowest that a search found in this cell."]}}